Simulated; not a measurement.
{"formula": "Ca3Au4Bi", "space_group": "R-3m", "property": "orbital make-up of the electronic states", "method": {"name": "r²SCAN, with Löwdin's projections of the states", "program": "our DFT code", "known_error": "In our tests on 61 crystals, our DFT code and VASP agreed within 0.05 eV on a centre and 1 point on a share nine times in ten, but another choice of orbitals often changes a share by 10 to 60% of itself, and typically moves a centre by 0.1 eV, or by 0.3 for an early metal's d and 0.7 for a metal's p."}, "notes": ["Our DFT code projects the states on free atoms' orbitals, made orthogonal by Löwdin's method, and our own script averages over energy, so counts and shares are approximate.", "A shell's centre is the mean energy of the middle 80% of its filled states, over all its element's atoms, and its marks are the means around their 10% and 90% points. Its count includes its share of the bonds, so a formally empty shell has one too.", "Energies are from the Fermi level, and states are counted down to −12 eV, or −17 for Bi 6s and Bi 6p. A shell may have gaps between its marks, so its centre is a mean and needn't be a level. Weight in a distant band can pull a mark far out, and the centre too.", "Densities of states are of both spins, and are converged to about 5%, except beside narrow peaks and in dips. Those at the Fermi level are averaged over about 0.1 eV, so beside a steep edge they take in its tail.", "The rest of the states lies in shells that aren't named, such as most elements' outer s, or in no orbital, as between the atoms. Most metals' empty p shells aren't projected on, so their neighbours' counts and shares take in part of that weight.", "The empty d shell of Ca is projected on for the shares, and not for the counts.", "The d shell of Ca is wide enough to take in part of the neighbours' states, so its weight at the Fermi level can be too high.", "These states are calculated without spin–orbit coupling, which would split Au 5d and Bi 6p."], "structure": {"cell": {"a": 5.058, "c": 25.499}, "sites": [["Ca", "3a", 0, 0, 0], ["Ca", "6c", 0, 0, 0.2434], ["Au", "6c", 0, 0, 0.1169], ["Au", "6c", 0, 0, 0.3661], ["Bi", "3b", 0, 0, 0.5]], "relaxed_in": "r²SCAN", "starting_structure": "a calculated one from the Alexandria database"}, "values": {"filled_shells": {"Au 5d": {"electrons_per_atom": 9.8, "centre_eV": -4.38, "lower_mark_eV": -5.0, "upper_mark_eV": -3.6}, "Bi 6s": {"electrons_per_atom": 1.9, "centre_eV": -10.93, "lower_mark_eV": -11.4, "upper_mark_eV": -5.7}, "Bi 6p": {"electrons_per_atom": 4.0, "centre_eV": -2.6, "lower_mark_eV": -5.6, "upper_mark_eV": -0.4}}, "states_at_the_fermi_level_per_eV_per_atom": 0.39, "mean_states_per_eV_per_atom_in_ranges_from_the_fermi_level": {"−1.5 to 0 eV": 0.39, "−0.3 to 0 eV": 0.46, "0 to 0.3 eV": 0.25, "0 to 1.5 eV": 0.39}, "shares_at_the_fermi_level_percent": {"Ca 3d": 29, "Bi 6p": 26, "Au 5d": 7, "Bi 6s": 1, "the rest": 37}, "states_at_the_fermi_level_per_eV_per_atom_of_its_element": {"Ca 3d": 0.31, "Au 5d": 0.053, "Bi 6s": 0.038, "Bi 6p": 0.81}}, "ground_state": {"method": "r²SCAN", "program": "our DFT code", "energy_above_hull_meV_per_atom": 95, "magnetic_order": "none"}, "notes_on_the_results": {"notes": ["Within 1.5 eV of the Fermi level the density of states, per eV and atom and averaged over about 0.1 eV, is highest (0.58) at +1.30 eV. Within 1.5 eV of the Fermi level it is lowest (0.14) at +0.35 eV."]}, "run_times": {"this_property": ["Our DFT code, r²SCAN single point with density of states, 2 runs (8 atoms, 8×8×8 k-mesh, 15×15×15 k-mesh for the density of states): 23 s each on 16 vCPUs (AMD EPYC).", "Of these, the runs added for the analysis of the shells (methods run: r²SCAN) used 6.1 vCPU-minutes.", "Of these, the runs added for the analysis of the Fermi level (methods run: r²SCAN) used 6.1 vCPU-minutes.", "A calculation may also rest on runs that weren't added for it."]}}